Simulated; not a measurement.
{"material": "amorphous Si₇₉Al₁₆B₅ oxide", "family": "silicate glasses and oxynitrides", "design": {"base": "Si", "second": "Al", "second_percent": 16, "third": "B", "third_percent": 5, "fourth": null, "fourth_percent": 0, "nitrogen": 0}, "nominal_atomic_percent": {"Al": 5.53, "B": 1.73, "O": 65.46, "Si": 27.29}, "method": "One cell of this glass, which learned potentials quenched from the melt and DFT then relaxed. One cell's values scatter about the glass's. Springs kept the hot anions from pairing. So fast a quench leaves more disorder than a real glass has, and the composition may really crystallise or unmix. VASP then calculated the cells in r²SCAN+rVV10 at one k-point, without spin. A cell counts as relaxed if no force is over 0.15 eV/Å. A learned potential proposes how the ions follow a strain or a field, and directions in which it slides are pinned. That can leave one cell's modulus a fifth too high. The moduli are Voigt's averages, an upper bound. Neighbours are counted within 1.32 times the cation's usual distance to its three nearest anions, and their means are over the cations. The mean bond length averages each kind of bond's median. The formation energy is from the elements' crystals and molecules, whose runs had their own cutoff and k-meshes, with no correction. The electrons' responses are plain r²SCAN's. The spectrum is of independent electrons on a finer mesh, with the empty bands raised by HSE06's shift. Tauc's line is fitted where α is 30,000 to 200,000 per cm, and no gap is given where it ends well below the cells' lowest transitions. The index is at 633 nm, from ε∞ in a finite field, with that spectrum's dispersion.", "check_against_measurements": {"summary": "Against measurements on dense films and bulk glasses of oxides and oxynitrides, this method's mean error, and its root-mean-square error in a change, were: density 1% low and 5% (45 cases); Young's modulus 18% low and 21% (29 cases); index 1% high and 3% (34 cases); dielectric constant κ 3% low and 37% (76 cases); Tauc gap 13% low and 23% (31 cases, and 1 with no value). Over amorphous materials of all sorts, they were 1% high and 2% for 50 bond lengths, and 1% high and 13% for 53 coordination numbers. No formation energy or thermal conductivity was compared.", "properties": {"density": {"bar": "met", "least_change_taken_as_resolved": "12%"}, "Young's modulus": {"bar": "missed, with an error in a change of 21% (23% among films), against a bar of 11% and 64% for predicting no change", "least_change_taken_as_resolved": "26%"}, "refractive index": {"bar": "missed, with an error in a change of 4.1% among films, against a bar of 3.5% and 19% for predicting no change", "least_change_taken_as_resolved": "7%"}, "dielectric constant κ": {"bar": "missed, with an error in a change of 37% (45% among films), against a bar of 15% and 90% for predicting no change", "least_change_taken_as_resolved": "57%"}, "Tauc gap": {"bar": "missed, with an error in a change of 23%, against a bar of 9% and 39% for predicting no change", "least_change_taken_as_resolved": "26%"}, "mean bond length": {"bar": "missed, with an error in a change of 2.7% among films, against a bar of 2% and 22% for predicting no change", "least_change_taken_as_resolved": "4%"}, "mean coordination number": {"bar": "missed, with an error in a change of 13% (15% among films), against a bar of 10% and 69% for predicting no change", "least_change_taken_as_resolved": "17%"}}}, "atoms_in_the_cell": {"Al": 6, "B": 2, "O": 66, "Si": 27}, "density_g_per_cm3": 2.411, "youngs_modulus_gpa": 81.981, "mean_coordination": 3.971, "mean_bond_length_angstrom": 1.63, "formation_energy_ev_per_atom": -2.96, "static_dielectric_constant": 4.479, "refractive_index": 1.513, "tauc_gap_ev": 7.078, "bulk_modulus_gpa": 55.572, "shear_modulus_gpa": 32.684, "electronic_dielectric_constant": 2.265, "hse06_gap_between_levels_at_gamma_ev": 6.476, "failures": [], "structure_from_the_learned_potential": {"cubic_cell_side_angstrom": 11.157, "positions_angstrom": {"Al": [[5.787, 6.163, 7.775], [7.01, 10.629, 8.855], [10.324, 5.326, 1.379], [6.267, 8.955, 6.636], [7.379, 10.296, 1.568], [10.047, 6.663, 4.223]], "B": [[4.5, 4.558, 8.902], [8.77, 2.68, 6.191]], "O": [[0.639, 4.426, 6.123], [2.987, 9.161, 8.288], [5.596, 3.945, 5.028], [7.851, 8.323, 6.635], [6.924, 4.387, 10.275], [6.0, 10.87, 0.668], [5.305, 7.995, 7.983], [0.195, 6.021, 9.024], [5.697, 5.762, 1.043], [8.753, 3.419, 5.066], [1.755, 2.232, 10.587], [6.575, 10.698, 7.144], [9.991, 5.055, 3.223], [8.385, 2.407, 0.063], [5.125, 1.746, 6.287], [1.029, 10.709, 7.588], [1.361, 0.115, 0.827], [4.845, 4.694, 7.62], [0.94, 1.899, 6.538], [7.416, 5.028, 3.558], [2.742, 0.122, 5.749], [5.396, 9.066, 5.214], [9.736, 7.535, 10.262], [7.092, 7.153, 10.522], [1.114, 8.136, 6.725], [10.555, 7.022, 1.501], [0.543, 7.106, 4.367], [5.013, 5.769, 9.588], [8.733, 4.932, 0.83], [0.443, 8.77, 9.099], [3.87, 4.137, 1.972], [8.613, 0.327, 1.673], [9.209, 8.002, 3.448], [7.794, 1.753, 6.484], [10.866, 9.551, 1.897], [8.76, 2.773, 2.626], [6.583, 9.537, 2.872], [0.217, 4.629, 0.122], [9.454, 4.186, 9.553], [3.873, 8.135, 10.523], [4.958, 6.017, 3.507], [4.166, 10.589, 3.603], [3.829, 2.37, 3.944], [6.605, 0.974, 9.571], [4.099, 1.206, 10.561], [2.854, 1.367, 8.242], [6.494, 0.252, 4.639], [2.033, 4.317, 3.838], [1.384, 7.289, 10.904], [2.343, 9.023, 1.446], [2.586, 6.195, 5.669], [1.936, 2.362, 2.068], [2.657, 8.745, 4.782], [7.521, 6.071, 7.909], [10.715, 1.946, 1.073], [9.772, 2.841, 7.084], [1.567, 10.657, 3.4], [8.479, 8.817, 0.966], [5.226, 10.116, 9.444], [9.205, 6.207, 5.676], [0.606, 3.547, 8.635], [3.775, 3.603, 9.518], [7.992, 9.453, 9.589], [3.14, 3.601, 6.076], [6.428, 6.317, 5.743], [3.287, 6.65, 1.483]], "Si": [[7.97, 6.727, 6.501], [4.423, 2.899, 5.376], [5.666, 10.109, 4.022], [3.08, 2.122, 9.669], [9.81, 8.333, 2.014], [6.495, 0.893, 6.102], [8.715, 4.045, 3.588], [2.792, 10.321, 4.411], [0.184, 3.21, 7.103], [2.087, 4.666, 5.429], [4.303, 8.791, 9.113], [2.708, 7.782, 0.499], [6.254, 5.779, 10.717], [8.407, 3.951, 10.757], [9.118, 1.798, 1.372], [11.027, 4.562, 9.693], [8.321, 8.21, 10.543], [2.905, 3.268, 2.944], [0.146, 7.391, 9.864], [1.716, 7.551, 5.335], [6.1, 5.349, 4.439], [1.132, 1.706, 0.836], [1.944, 0.754, 7.023], [5.443, 0.357, 10.504], [1.4, 9.182, 7.895], [4.427, 5.653, 2.014], [1.226, 10.098, 1.914]]}}, "structure_relaxed_by_dft": {"cubic_cell_side_angstrom": 11.122, "positions_angstrom": {"Al": [[5.784, 6.141, 7.74], [7.005, 10.625, 8.819], [10.301, 5.297, 1.379], [6.246, 8.921, 6.619], [7.356, 10.249, 1.563], [10.026, 6.628, 4.211]], "B": [[4.475, 4.547, 8.866], [8.734, 2.668, 6.181]], "O": [[0.616, 4.426, 6.083], [2.97, 9.142, 8.265], [5.579, 3.93, 5.01], [7.841, 8.309, 6.618], [6.902, 4.376, 10.23], [5.994, 10.852, 0.667], [5.29, 7.97, 7.957], [0.205, 6.0, 8.981], [5.694, 5.744, 1.047], [8.702, 3.418, 5.064], [1.724, 2.227, 10.541], [6.546, 10.659, 7.118], [9.966, 5.027, 3.217], [8.336, 2.378, 0.067], [5.1, 1.732, 6.281], [1.008, 10.684, 7.547], [1.343, 0.109, 0.808], [4.843, 4.674, 7.586], [0.941, 1.903, 6.48], [7.394, 5.038, 3.555], [2.755, 0.121, 5.73], [5.373, 9.029, 5.2], [9.694, 7.49, 10.223], [7.054, 7.149, 10.481], [1.107, 8.106, 6.702], [10.515, 6.991, 1.493], [0.556, 7.078, 4.334], [4.993, 5.757, 9.554], [8.713, 4.895, 0.832], [0.422, 8.753, 9.073], [3.887, 4.11, 1.977], [8.593, 0.306, 1.69], [9.174, 7.964, 3.447], [7.767, 1.731, 6.467], [10.827, 9.516, 1.898], [8.703, 2.756, 2.629], [6.565, 9.472, 2.858], [0.23, 4.61, 0.122], [9.434, 4.153, 9.521], [3.87, 8.116, 10.5], [4.935, 6.019, 3.514], [4.157, 10.555, 3.569], [3.812, 2.342, 3.943], [6.581, 1.0, 9.53], [4.076, 1.213, 10.529], [2.842, 1.365, 8.208], [6.471, 0.248, 4.612], [2.03, 4.305, 3.818], [1.382, 7.267, 10.868], [2.34, 8.992, 1.46], [2.593, 6.178, 5.656], [1.935, 2.349, 2.052], [2.654, 8.72, 4.753], [7.522, 6.059, 7.912], [10.67, 1.956, 1.086], [9.738, 2.831, 7.071], [1.552, 10.644, 3.392], [8.454, 8.788, 0.961], [5.218, 10.095, 9.411], [9.198, 6.182, 5.671], [0.628, 3.535, 8.592], [3.737, 3.606, 9.485], [7.977, 9.442, 9.552], [3.121, 3.589, 6.068], [6.412, 6.294, 5.761], [3.275, 6.614, 1.478]], "Si": [[7.974, 6.712, 6.504], [4.405, 2.886, 5.369], [5.647, 10.063, 4.0], [3.057, 2.123, 9.633], [9.773, 8.301, 2.012], [6.468, 0.881, 6.079], [8.677, 4.032, 3.586], [2.787, 10.296, 4.388], [0.183, 3.203, 7.066], [2.076, 4.656, 5.408], [4.29, 8.771, 9.086], [2.705, 7.756, 0.504], [6.232, 5.767, 10.679], [8.377, 3.921, 10.718], [9.077, 1.783, 1.381], [11.006, 4.54, 9.654], [8.293, 8.191, 10.501], [2.905, 3.246, 2.934], [0.143, 7.367, 9.831], [1.72, 7.529, 5.313], [6.077, 5.343, 4.44], [1.117, 1.701, 0.827], [1.936, 0.758, 6.987], [5.426, 0.374, 10.47], [1.382, 9.161, 7.868], [4.423, 5.634, 2.017], [1.219, 10.068, 1.911]]}}, "run_times": ["melt and quench on the learned potential PET-MAD-S 1.6 (with VASP's single points, to correct its pressure), 6 runs (99 to 101 atoms): 4,216 to 5,061 s each on 4 vCPUs (AMD EPYC, Intel Xeon).", "r²SCAN+rVV10 relaxation in VASP, 6 runs (99 to 101 atoms): 217 to 698 s each on 16 vCPUs (AMD EPYC, Intel Xeon).", "r²SCAN response to a field in VASP, 4 runs (99 to 101 atoms): 710 to 1,793 s each on 16 vCPUs (AMD EPYC, Intel Xeon).", "r²SCAN response to a field in VASP (again, by damped steps, as the Born charges had missed their sum rule), 3 runs (99 to 101 atoms): 1,418 to 2,571 s each on 16 vCPUs (AMD EPYC, Intel Xeon).", "r²SCAN+rVV10 force constants in VASP, 4 runs (99 to 101 atoms): 235 to 645 s each on 16 vCPUs (AMD EPYC, Intel Xeon).", "r²SCAN+rVV10 elastic constants in VASP, 6 runs (99 to 101 atoms): 856 to 1,296 s each on 16 vCPUs (AMD EPYC, Intel Xeon).", "HSE06 levels in VASP, 4 runs (99 to 101 atoms): 149 to 161 s each on 16 vCPUs (AMD EPYC).", "r²SCAN optical spectrum in VASP, 4 runs (99 to 101 atoms): 301 to 607 s each on 16 vCPUs (AMD EPYC, Intel Xeon)."]}